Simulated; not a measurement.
{"formula": "CdRhTeO6", "space_group": "P-31c", "property": "magnetic ground state among collinear orders", "method": {"name": "r²SCAN", "program": "dft", "known_error": "On insulators without a U in our tests, it told rightly whether a magnet has a net moment or is an antiferromagnet in 124 of 135, missed measured ordered moments by 0.4 μB on average, and gave an order to 9 of 22 that really have none. Its competing phases and elements may have used any of our builds. Put on one zero, their energies agreed within 0.13 meV per atom in nine of ten, but about one magnetic run in fifty ended in another state."}, "notes": ["The moments are spins alone, and a site's is that within a sphere whose radius is about 0.4 of its atom's shortest bond. That holds only a third to three quarters of a 4d or 5d ion's spin.", "The values with spin–orbit coupling rest on a further run, with no atom moved and the spins started along c. All the others leave it out.", "The magnetic orders were compared without spin–orbit coupling, which is strong on Rh, and can change which is lowest."], "caution": "Some of these results are doubtful; see the notes after them.", "values": {"magnetic_order": "ferromagnetic", "kind_of_order_is_decided_in_this_method": true, "net_moment_μB_per_formula_unit": 1.0, "magnetisation_T": 0.1, "site_moments_μB": {"Rh": 0.49, "O": [0.14, 0.03, 0.0]}, "with_spin_orbit": {"sizes_of_spin_moments_μB": {"Rh": 0.48}, "net_spin_moment_μB_per_formula_unit": 0.99}, "without_it_on_the_same_k_points": {"sizes_of_spin_moments_μB": {"Rh": 0.49}, "net_spin_moment_μB_per_formula_unit": 1.0}, "list_of_orders_from_another_structure_or_filling": [{"order": "parallel spins", "energy_meV_per_magnetic_atom": 0}, {"order": "spins opposed in none of the Rh–Rh pairs at 5.16 Å and all at 5.64 Å", "energy_meV_per_magnetic_atom": 2.1}, {"order": "spins opposed in half of the Rh–Rh pairs at 5.16 Å and none at 5.64 Å", "energy_meV_per_magnetic_atom": 7.0}, {"order": "spins opposed in half of the Rh–Rh pairs at 5.16 Å and half at 5.64 Å", "energy_meV_per_magnetic_atom": 7.9}, {"order": "spins opposed in all of the Rh–Rh pairs at 5.16 Å and none at 5.64 Å", "energy_meV_per_magnetic_atom": 13.2}]}, "structure": {"cell": {"a": 5.18, "c": 9.615}, "sites": [["Cd", "2b", 0, 0, 0], ["Rh", "2c", "1/3", "2/3", 0.25], ["Te", "2d", "2/3", "1/3", 0.25], ["O", "12i", 0.0063, 0.3678, 0.6393]], "relaxed_in": "r²SCAN", "starting_structure": "a calculated one from the Alexandria database"}, "ground_state": {"method": "r²SCAN", "program": "dft", "energy_above_hull_meV_per_atom": 19}, "notes_on_the_results": {"notes": ["By their coarse meshes of k-points, the list's energies can be several meV off.", "The runs in the list of orders had another structure, spin state or filling of the orbitals than the ground state, so their energies don't measure the coupling of its spins.", "This is the lowest state found from 15 collinear starts. The list's distances and energies, per Rh, are from rougher runs with fewer k-points, on one structure close to the final one. With the two compared states relaxed and with the full k-points, the best other state lies 2.1 meV per Rh higher. The list leaves out further states, from +15.2 up.", "Parallel spins gain 32 meV per Rh on leaving the crystal's symmetry, under which the electrons share a degenerate level's orbitals equally. That comes from filling some of those orbitals rather than others, together with the distortion, and mostly from the filling if the atoms hardly move.", "A distortion to a lower symmetry strains the crystal by up to 1.0% and shifts atoms by up to 0.05 Å, which is averaged out in the structure that is given. Before that averaging, Rh has 6 O (2 at 1.94 and 4 at 2.01 Å).", "Without a U, the gap in r²SCAN of a compound with moments on an open d shell can be several times too narrow."]}}